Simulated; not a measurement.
{"formula": "Ba3IrAu", "space_group": "P2_1/m", "property": "Bader charges", "method": {"name": "r²SCAN, with Bader's analysis of the density", "program": "our DFT code", "known_error": "In our tests on over 100 crystals, our DFT code's and VASP's mean charges of an element differed by 0.01 e in the median, and by about 0.3 e at most, in perchlorates, where our DFT code's match a calculation with all the electrons."}, "notes": ["Sites are numbered by element in the order of the structure's list, and are given only where an element's atoms differ by 0.05 e or more.", "A Bader charge is not an oxidation state: in a salt it's usually smaller, and in an alloy it also counts how the atoms share the space.", "Our own script averages the atoms' charges, and gives any maximum of the density on a bond between two like atoms of a non-metal or metalloid to those atoms.", "Electrons between the atoms, as in an electride, count as an atom's unless the density has a maximum there.", "The values leave out spin–orbit coupling."], "caution": "The crystal's structure or ground state is in some doubt; see the notes after the results.", "structure": {"cell": {"a": 8.97, "b": 4.623, "c": 9.486, "beta": 110.28}, "sites": [["Ba", "2e", 0.1034, 0.25, 0.2429], ["Ba", "2e", 0.2945, 0.25, 0.9171], ["Ba", "2e", 0.6513, 0.25, 0.409], ["Ir", "2e", 0.0297, 0.25, 0.5404], ["Au", "2e", 0.6239, 0.25, 0.8012]], "relaxed_in": "r²SCAN", "starting_structure": "a calculated one from the Alexandria database"}, "values": {"mean_charges_e": {"Ba": 1.01, "Ir": -1.29, "Au": -1.74}, "charges_of_unlike_sites_e": {"Ba1": 0.99, "Ba2": 0.95, "Ba3": 1.09}, "mean_basin_volumes_Å3": {"Ba": 34.4, "Ir": 33.0, "Au": 48.3}}, "ground_state": {"method": "r²SCAN", "program": "our DFT code", "energy_above_hull_meV_per_atom": 47, "magnetic_order": "ferromagnetic", "kind_of_order_is_decided_in_this_method": false}, "notes_on_the_results": {"notes": ["The remaining notes are on the crystal's structure and ground state.", "The magnetic order is undecided, since the lowest states are too close to rank with confidence. DFT often gives a metal weak moments that the real one lacks, so this one's may not be real."]}, "run_times": {"this_property": ["Our DFT code, r²SCAN single point with Bader charges (10 atoms, 270 k-points, spin-polarised): 67 s on 16 vCPUs (AMD EPYC)."]}}